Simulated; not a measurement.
{"formula": "NbFeRuSn", "space_group": "F-43m", "property": "Mössbauer parameters", "of": {"nucleus": "99Ru"}, "method": {"name": "r²SCAN", "program": "dft", "known_error": "In our tests its isomer shifts missed 11 measured ones by 0.06 mm/s on average, of a range of 1.9."}, "notes": ["The parameters are for atoms at rest. Velocities are for the γ ray of 89.4 keV. The coupling is eQVzz, for the excited level's tabulated quadrupole moment Q of +231 mb (Stone, IAEA, INDC(NDS)-0833, 2021).", "The hyperfine field rests on the calculated magnetic order, leaves out its orbital and dipolar parts, which can be as large, and isn't given as a value. In our tests on two oxides, with parallel spins, it was 0.9 and 2.9 times the measured one.", "The isomer shift is against Ru metal, from the density at the nucleus by a straight line that is fitted to the measured shifts of 11 sites. Four of those are complex ions, which we calculated in salts of our own choice. We haven't compared this nucleus's calculated couplings with measured ones.", "Spin–orbit coupling is left out, which can move the gradients at and beside Sn. In our tests it moved some heavy elements' by next to nothing, and Bi's in Bi₂Se₃ by over half.", "The gradients are those of the magnetic state, whose order, uneven filling of the orbitals or slight distortion can give a site a gradient or an asymmetry that the structure's symmetry forbids.", "The remaining notes are on the crystal's structure and ground state.", "r²SCAN puts the magnetic metals Cr, Fe and Co too low in energy beside many of their compounds, so one that has been made can seem unstable, most of all where that element is among its competing phases.", "r²SCAN can give a metal moments that are too large, or that the real one lacks, and can choose the wrong order."], "caution": "The crystal's structure or ground state is in some doubt; see the notes after the results.", "values": {"sites": {"Ru": {"isomer_shift_mm_per_s": -0.34, "quadrupole_coupling_mm_per_s": -0.08, "Vzz_1e21_V_per_m2": -1.09, "asymmetry": 0, "Vzz_axis": "along ⟨100⟩", "contact_hyperfine_field_T": null}}}, "structure": {"cell": {"a": 6.3}, "sites": [["Nb", "4a", 0, 0, 0], ["Fe", "4c", 0.25, 0.25, 0.25], ["Ru", "4d", 0.75, 0.75, 0.75], ["Sn", "4b", 0.5, 0.5, 0.5]], "relaxed_in": "r²SCAN", "starting_structure": "a calculated one from the Open Quantum Materials Database"}, "ground_state": {"method": "r²SCAN", "program": "dft", "energy_above_hull_meV_per_atom": 74, "magnetic_order": "antiferromagnetic"}, "notes_on_the_results": {"notes": ["At Ru the calculation gives a contact hyperfine field of size 12.6 T.", "By Löwdin's projections, Ru's d orbitals hold 7.54 electrons, and dxy + dx²−y² − (dxz + dyz)/2 − dz² is −0.02, with z along the axis of Vzz. These counts move charge from anions to cations, so they compare only between sites with like neighbours, and to about 0.03 electron. A positive imbalance makes Vzz more positive, but uneven p orbitals, which aren't counted, often outweigh it.", "The structure's symmetry would allow no gradient at Ru, but the magnetic order, or a distortion too slight to be shown, breaks that symmetry.", "The remaining notes are on the crystal's structure and ground state.", "In its magnetic order, a distortion strains the crystal by up to 1.3%, which is averaged out in the structure that is given."]}, "run_times": {"this_property": ["r²SCAN single point with electric field gradients, 2 runs (8 atoms, spin-polarised): 37 s (1,400 k-points) and 60 s (3,042 k-points) on 16 vCPUs (Intel Xeon).", "r²SCAN single point (8 atoms, 720 k-points, spin-polarised): 1.8 min on 4 vCPUs (Intel Xeon).", "Together these used 33 vCPU-minutes."]}}